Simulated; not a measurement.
{"formula": "Bi", "space_group": "R-3m", "property": "the elastic constants, and the bulk, shear and Young's moduli", "method": {"name": "small strains, starting from the crystal as relaxed in optB88-vdW", "program": "VASP 6.6.1", "run_in": "optB88-vdW", "as_run": ["VASP strained the relaxed crystal, in optB88-vdW."], "by_quantity": ["bulk modulus: optB88-vdW, Hill's mean"], "in_general": "The cell is strained slightly along each independent direction, its atoms are relaxed, and the elastic constants are read from the stresses, in the ground state's own method and magnetic order. The moduli are Hill's means for a dense polycrystal at 0 K. They say how a perfect crystal gives at first, and nothing of when it yields or breaks. Our DFT code, VASP or ABINIT gives the forces and stresses, and our own scripts fit the constants to them. Outside our DFT code they also relax the atoms, and they correct VASP's stress for its cutoff."}, "notes": ["VASP strained the relaxed crystal, in optB88-vdW."], "caution": "Some of these results are doubtful; see the notes after them.", "structure": {"cell": {"a": 4.587, "c": 12.017}, "sites": [["Bi", "6c", 0, 0, 0.2342]], "relaxed_in": "optB88-vdW", "starting_structure": "a measured one from the Crystallography Open Database"}, "values": {"bulk_modulus_in_GPa": 33, "shear_modulus_in_GPa": 15, "Young's_modulus_in_GPa": 39}, "notes_on_the_results": {"notes": ["Elastic constants in GPa (atoms relaxed under strains of about 1%, x along a and y in the plane of a and b): C₁₁ = 72.0, C₁₂ = 23.4, C₁₃ = 22.8, C₃₃ = 35.0, C₄₄ = 12.7, C₁₄ = −8.4.", "A polycrystal, by Hill's mean: bulk modulus 33.1 GPa, shear modulus 14.8 GPa, Young's modulus 38.7 GPa, Poisson's ratio 0.30. The crystal is so anisotropic that the mean is only a rough guide, since Reuss's and Voigt's bounds put the shear modulus between 12.4 and 17.3 GPa."]}, "run_times": {"this_calculation": ["The learned potential PET-OMat, finite-difference Hessian to precondition DFT's relaxation, 4 runs (2 atoms): 8 to 10 s each on 4 vCPUs, summing to 35 s.", "VASP, optB88-vdW relaxation in a fixed cell for the elastic constants, 4 runs (2 atoms, 18×18×18 k-mesh, 3 steps): 5.9 to 6.8 min each on 16 vCPUs (AMD EPYC), summing to 25 min.", "Together these used 6.7 vCPU-hours."]}}